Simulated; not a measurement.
{"formula": "V2Zn", "space_group": "Fmmm", "property": "optical response and colour of a metal", "method": {"name": "r²SCAN", "program": "dft", "known_error": "In our tests on 21 metals, its reflectance near 633 nm missed the measured one by 4 percentage points in the median, but by 19 to 28 in copper, TiN and AuAl₂, and in an earlier test by 38 in VN."}, "notes": ["The spectrum is that of independent particles, without local fields or spin–orbit coupling. The free electrons' damping isn't calculated, but taken as 0.1 eV. The transitions between bands are smeared by 0.1 eV, and their lifetimes, which would smooth peaks and dips, are left out.", "A reflectance is a flat surface's at normal incidence, and the colour is that of its mirror reflection in daylight. They and ε are means over polarisations. The film is free-standing and has that mean ε, and the sunlight is AM1.5G. The sphere is far smaller than the wavelength, and a value for a range is a mean over photon energy. The dip is the lowest clear local minimum from 390 to 750 nm, and its place is only rough.", "The lowest plasmon is taken as the first energy at which ε₁ rises through zero with an ε₂ under 2, or under 5 if that zero is sharp. The strongest peak of energy loss can lie far higher. Over 8 eV ε₁ often grazes zero, so the plasmon can be many eV wide, and another zero could have counted. Its energy hasn't been tested against measurement."], "structure": {"cell": {"a": 3.181, "b": 3.97, "c": 12.708}, "sites": [["V", "8i", 0, 0, 0.3301], ["Zn", "4a", 0, 0, 0]], "relaxed_in": "r²SCAN", "starting_structure": "a calculated one from the Alexandria database"}, "values": {"unscreened_plasma_energy_of_free_electrons_eV": 4.93, "least_unscreened_plasma_energy_over_polarisations_eV": 3.6, "polarisation_of_plasmon_and_onset": "along a", "lowest_plasmon_eV": 16.1, "interband_onset_eV": null, "reflectance_percent": {"450 nm": 52, "550 nm": 52, "633 nm": 53, "650 nm": 53}, "permittivity_at_633_nm": {"ε1": 2.9, "ε2": 22}, "dip_in_reflectance": {"wavelength_nm": 440, "reflectance_percent": 52}, "interband_ε2": {"0.5 eV": 57, "0.75 eV": 58, "1 eV": 31, "1.25 eV": 26, "1.5 eV": 30, "2 eV": 22, "3 eV": 21, "5 eV": 7.9}, "colour_CIELAB": {"L*": 78, "a*": 0, "b*": 0, "C*": 0}, "sunlight_absorbed_by_an_opaque_piece_percent": 40, "daylight_through_a_10_nm_film_percent": 20, "width_of_hyperbolic_range_eV": 0.0, "absorption_of_a_small_sphere_in_water_um2_per_um3": {"400 to 700 nm": 11, "700 to 1350 nm": 5.0}, "mean_interband_ε2_from_800_to_2500_nm": 40}, "ground_state": {"method": "r²SCAN", "program": "dft", "energy_above_hull_meV_per_atom": 0, "magnetic_order": "none"}, "notes_on_the_results": {"notes": ["The free electrons' plasma energy is 4.93 eV (5.8 along a, 5.2 along b and 3.6 along c). The plasmon is given for light polarised along a, where the crystal conducts best. That polarisation's ε₁ first rises through zero at 1.60 eV, but with an ε₂ of 20 that is too damped to count as a plasmon. The lowest zero that is sharp, or has little loss, is the plasmon at 16.10 eV.", "Up to 8 eV, the mean ε₂ of the transitions between bands has a local peak of 66 at 0.6 eV. For light polarised along a, the ε₂ of the transitions between bands is already over 1 at 0.3 eV, the lowest energy that is looked at, so no onset is given. A clear window, in which it stays under 1 just above the plasmon, is looked for only where the plasmon lies under 5 eV.", "At 633 nm, depending on the polarisation, it reflects 50% along a, 54% along b and 56% along c, a contrast of 5 points by the unrounded values.", "The absorption of a small sphere of it in water has no strong, clear peak between 0.5 and 5 eV, but rises to 66 μm² per μm³ by 5 eV. The sphere's plasmon needs ε₁ near −3.5 and a small ε₂.", "From 0.45 eV to 1.48 eV, ε₁ is negative for one polarisation and positive for another, and that is the widest of several such stretches. But to count as hyperbolic it has to be larger in size than ε₂ in both, and no such range is 0.05 eV wide. Within that stretch it comes nearest at 1.23 eV, where ε is −5.8 + 21i along a, −10 + 26i along b and 14 + 35i along c."]}, "run_times": {"this_property": ["r²SCAN single point with independent-particle optics (3 atoms, 1,512 k-points, 44 bands, k·p interpolation between the k-points): 52 s on 4 vCPUs (AMD EPYC)."]}}